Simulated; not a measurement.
{"material": "Pnma PtSi(101) on Fm-3m PtIn₂(110)", "family": "joints between two conductors", "design": {"substrate": "PtIn2", "film": "PtSi", "fit": 1}, "method": "One abrupt interface between two stoichiometric slabs in vacuum, at 0 K, with the film strained to the substrate. Indices are on the axes of each space group's standard setting. Each crystal was relaxed beforehand in r²SCAN+rVV10 in VASP. The learned potential PET-MAD ranked its faces and endings, and with D3 chose the arrangement, and but for magnetic metals and some other magnets set the film's thinning and inner displacements and each slab's far face, which DFT holds as they are. r²SCAN+rVV10 in our DFT code (PAW, 480 eV, dipole correction) relaxed up to 6 Å on each side of the interface, and the same atoms of each slab alone, for up to three pairs of endings. The values are those of the pair with the highest work of separation less the cost of its two cuts, which is the potential's less what the bare slabs gain in DFT.", "check_against_measurements": {"summary": "The works were compared with published values for 30 pairs. The 6 pairs of solid elements, whose values rest on estimated surface energies, were 0.27 J/m² off (root mean square), but the 24 of a metal on a carbide, nitride or boride, mostly measured as liquid drops and then raised by 28% (the median by which the solid metals' calculated surface energies exceed their liquids' measured surface tensions), were 1.3 J/m² too high on average, and their differences hardly beat predicting none (1.15 against 1.26 J/m²). The work functions of 41 faces, nearly all of elements, were 0.31 eV off, and 0.11 eV too low on average. Works between other compounds, and the distance, are unchecked. About a fifth of the library was added after this comparison: most of its magnets, ordered alloys and semimetals, every crystal of over 24 atoms, and those with Pr, Nd or a noble gas.", "properties": {"work of separation": {"bar": "missed, with an error in a change of 1.18 J/m², against a bar of 0.45 and 1.44 for predicting no change", "least_change_taken_as_resolved": "1.45 J/m²"}, "contact potential": {"bar": "missed, with an error in a change of 0.41 eV, against a bar of 0.30 and 0.82 for predicting no change", "least_change_taken_as_resolved": "0.45 eV"}}}, "warnings": ["Nothing tests how far the two crystals would react in time, or whether this interface could be grown. Other faces, endings or oxygen contents can give very different values."], "substrate": {"formula": "PtIn2", "space_group": "Fm-3m", "lattice_lengths_A": [6.387, 6.387, 6.387], "face": "(110)", "cells_in_the_ending": 1, "outer_planes_before_relaxing": "PtIn₂, PtIn₂ at 2.3 Å", "on_the_relaxed_bare_face": "each element's outermost atom lies at a depth of 0.0 Å for In and 0.1 Å for Pt", "bare_work_function_eV": 4.48}, "film": {"formula": "PtSi", "space_group": "Pnma", "lattice_lengths_A": [5.611, 3.606, 5.932], "face": "(101)", "cells_in_the_ending": 1, "outer_planes_before_relaxing": "Pt₂Si, Si at 0.9 Å, Si at 1.7 Å, Pt₂Si at 2.5 Å", "on_the_relaxed_bare_face": "each element's outermost atom lies at a depth of 0.0 Å for Si and 0.6 Å for Pt", "note": "The lattice lengths are the unstrained crystal's, and the bare levels the strained film's.", "bare_work_function_eV": 5.04}, "fit": "3 cells of PtSi(101) on 3 of PtIn₂(110), with [10-1] along [1-1-2], in 86.5 Å² and 126 atoms; the film is strained by +2.2% and −4.2% in the plane and +0.5% along its normal", "values": {"work_of_separation_J_per_m2": 2.31, "shortest_distance_across_A": 2.46, "contact_potential_eV": 0.56}, "standard_errors": {}, "definitions": {"work_of_separation_J_per_m2": "The energy to part the interface into two relaxed slabs, with the film still strained.", "shortest_distance_across_A": "The shortest distance between an atom of the substrate and one of the film.", "contact_potential_eV": "The film's work function less the substrate's, on the bare faces that join."}, "search": ["the learned potential PET-MAD, with D3's dispersion, relaxed 32 placings, and has a work of separation of 2.40 J/m² for this one", "PtIn₂ ends, before relaxing and in one cell of its face, in PtIn₂, PtIn₂ at 2.3 Å", "PtSi ends, before relaxing and in one cell of its face, in Pt₂Si, Si at 0.9 Å, Si at 1.7 Å, Pt₂Si at 2.5 Å"], "other_endings": [], "bonding": "shortest distance across 2.46 Å (Si–Pt, the film's atom first); contacts within 1.17 times their covalent radii and 0.7 Å of both atoms' shortest: Si–Pt 3.5 per nm² at 2.46–2.48 Å, Pt–In 9.2 per nm² at 2.70–3.18 Å, Pt–Pt 5.8 per nm² at 2.73–3.17 Å, Si–In 2.3 per nm² at 2.77–2.91 Å", "structure": {"cell_A": [[4.516, 6.387, 0.0], [-9.032, 6.387, 0.0], [0.0, 0.0, 38.4]], "symbols": "Pt In In Pt In In Pt In In Pt In In Pt In In Pt In In Pt In In Pt In In Pt In In Pt In In Pt In In Pt In In Pt In In Pt In In Pt In In Pt In In Pt In In Pt In In Pt Pt Si Si Si Si Pt Pt Pt Pt Si Si Si Si Pt Pt Pt Pt Si Si Si Si Pt Pt Pt Pt Si Si Si Si Pt Pt Pt Pt Si Si Si Si Pt Pt Pt Pt Si Si Si Si Pt Pt Pt Pt Si Si Si Si Pt Pt Pt Pt Si Si Si Si Pt Pt Pt Pt Si Si Si Si Pt Pt", "substrate_atoms": 54, "positions_from_the_learned_potential_A": [[-2.26, 9.58, 7.24], [-4.52, 11.12, 7.13], [-4.52, 8.03, 7.13], [-4.52, 6.38, 9.37], [-2.26, 7.97, 9.42], [-6.77, 4.8, 9.41], [-2.26, 9.58, 11.64], [-4.52, 11.18, 11.64], [-4.52, 7.98, 11.64], [-4.51, 6.38, 13.88], [-2.25, 7.98, 13.89], [-2.25, 11.17, 13.9], [-2.23, 9.54, 16.18], [-4.49, 11.22, 16.08], [-4.44, 7.99, 16.13], [-4.49, 6.45, 18.44], [-2.13, 8.08, 18.65], [-2.39, 11.21, 18.33], [-6.78, 9.58, 7.24], [-0.0, 4.73, 7.13], [-0.0, 1.64, 7.13], [-4.52, 12.77, 9.37], [-6.78, 7.97, 9.42], [2.26, 4.8, 9.41], [-6.77, 9.58, 11.64], [0.0, 4.79, 11.64], [0.0, 1.6, 11.64], [-9.0, 6.41, 13.84], [-6.74, 8.01, 13.91], [2.25, 4.83, 13.86], [2.3, 3.32, 16.11], [0.01, 4.82, 16.26], [-0.0, 1.71, 16.02], [0.0, 0.15, 18.2], [-6.69, 7.98, 18.09], [2.31, 4.72, 18.58], [-2.26, 3.19, 7.24], [-4.52, 4.73, 7.13], [-0.0, 8.03, 7.13], [-0.0, 6.38, 9.37], [2.26, 7.97, 9.42], [-2.26, 4.8, 9.41], [-2.26, 3.19, 11.64], [-4.52, 4.79, 11.64], [0.0, 7.98, 11.64], [-0.03, 6.37, 13.92], [2.22, 7.96, 13.88], [-2.26, 4.77, 13.92], [-2.36, 3.12, 16.11], [-4.58, 4.82, 16.16], [-0.08, 7.87, 16.26], [-0.09, 6.16, 18.78], [2.18, 7.91, 18.33], [-2.32, 4.77, 18.16], [-5.99, 4.45, 31.13], [-2.23, 6.55, 31.08], [-3.61, 4.62, 31.27], [-0.9, 8.44, 30.46], [-3.62, 7.78, 29.65], [-5.46, 5.18, 28.98], [-2.32, 9.62, 28.67], [-3.1, 5.32, 28.67], [-3.68, 7.71, 27.15], [-4.42, 3.45, 27.1], [-1.27, 7.91, 26.99], [-3.1, 5.33, 26.26], [-5.78, 4.71, 25.53], [-3.09, 8.51, 24.82], [-4.47, 6.59, 24.67], [-0.68, 8.72, 24.65], [-5.77, 4.72, 23.11], [-2.03, 6.84, 23.1], [-3.39, 4.9, 22.84], [-0.71, 8.71, 22.2], [-3.44, 8.08, 21.37], [-5.21, 5.53, 20.6], [-2.07, 9.95, 20.7], [-2.78, 5.74, 20.65], [0.03, 0.19, 31.13], [-5.24, 8.68, 31.08], [-6.62, 6.74, 31.27], [-3.91, 10.57, 30.46], [2.4, 3.53, 29.65], [0.56, 0.92, 28.98], [3.71, 5.36, 28.67], [-6.11, 7.45, 28.67], [2.35, 3.45, 27.15], [-7.43, 5.58, 27.1], [-4.28, 10.04, 26.99], [-6.11, 7.46, 26.26], [0.24, 0.45, 25.53], [2.92, 4.27, 24.82], [1.56, 2.34, 24.67], [-3.7, 10.84, 24.65], [0.22, 0.45, 23.14], [-5.03, 8.96, 23.12], [-6.45, 7.02, 22.85], [-3.72, 10.84, 22.19], [2.61, 3.81, 21.41], [0.72, 1.27, 20.31], [3.94, 5.68, 20.72], [-5.88, 7.86, 20.7], [-2.98, 2.32, 31.13], [0.78, 4.42, 31.08], [-0.6, 2.49, 31.27], [2.11, 6.31, 30.46], [-0.61, 5.66, 29.65], [-2.45, 3.05, 28.98], [0.7, 7.49, 28.67], [-0.09, 3.19, 28.67], [-0.67, 5.58, 27.15], [-1.41, 1.32, 27.1], [1.74, 5.78, 26.99], [-0.09, 3.2, 26.26], [-2.77, 2.58, 25.53], [-0.1, 6.38, 24.83], [-1.46, 4.46, 24.67], [2.3, 6.6, 24.66], [-2.74, 2.6, 23.1], [0.96, 4.74, 23.1], [-0.33, 2.76, 22.75], [2.33, 6.57, 22.19], [-0.37, 5.95, 21.29], [-2.14, 3.39, 20.72], [0.95, 7.88, 20.72], [0.25, 3.6, 20.56]], "relaxed_positions_A": [[-2.26, 9.58, 7.24], [-4.52, 11.12, 7.13], [-4.52, 8.03, 7.13], [-4.52, 6.38, 9.37], [-2.26, 7.97, 9.42], [-6.77, 4.8, 9.41], [-2.26, 9.58, 11.64], [-4.52, 11.18, 11.64], [-4.52, 7.98, 11.64], [-4.52, 6.37, 13.88], [-2.25, 7.97, 13.9], [-2.25, 11.15, 13.91], [-2.25, 9.53, 16.23], [-4.48, 11.22, 16.07], [-4.45, 7.99, 16.11], [-4.49, 6.49, 18.45], [-2.13, 8.1, 18.64], [-2.38, 11.2, 18.34], [-6.78, 9.58, 7.24], [-0.0, 4.73, 7.13], [-0.0, 1.64, 7.13], [-4.52, 12.77, 9.37], [-6.78, 7.97, 9.42], [2.26, 4.8, 9.41], [-6.77, 9.58, 11.64], [0.0, 4.79, 11.64], [0.0, 1.6, 11.64], [-8.98, 6.42, 13.85], [-6.73, 8.03, 13.92], [2.27, 4.85, 13.85], [2.29, 3.36, 16.13], [0.01, 4.85, 16.25], [-0.0, 1.71, 16.03], [-0.01, 0.13, 18.2], [-6.7, 7.98, 18.07], [2.28, 4.73, 18.59], [-2.26, 3.19, 7.24], [-4.52, 4.73, 7.13], [-0.0, 8.03, 7.13], [-0.0, 6.38, 9.37], [2.26, 7.97, 9.42], [-2.26, 4.8, 9.41], [-2.26, 3.19, 11.64], [-4.52, 4.79, 11.64], [0.0, 7.98, 11.64], [-0.02, 6.38, 13.91], [2.24, 7.97, 13.88], [-2.27, 4.78, 13.92], [-2.33, 3.14, 16.12], [-4.59, 4.82, 16.17], [-0.05, 7.9, 16.22], [-0.09, 6.18, 18.82], [2.17, 7.92, 18.32], [-2.31, 4.85, 18.13], [-6.01, 4.42, 31.16], [-2.25, 6.52, 31.11], [-3.64, 4.58, 31.3], [-0.92, 8.41, 30.49], [-3.64, 7.75, 29.68], [-5.48, 5.15, 29.01], [-2.34, 9.59, 28.69], [-3.12, 5.29, 28.7], [-3.7, 7.68, 27.18], [-4.44, 3.42, 27.13], [-1.3, 7.88, 27.01], [-3.12, 5.3, 26.29], [-5.8, 4.68, 25.56], [-3.1, 8.49, 24.83], [-4.47, 6.57, 24.71], [-0.7, 8.69, 24.66], [-5.78, 4.72, 23.15], [-2.05, 6.83, 23.1], [-3.41, 4.89, 22.83], [-0.72, 8.69, 22.21], [-3.44, 8.09, 21.34], [-5.21, 5.53, 20.6], [-2.06, 9.96, 20.73], [-2.78, 5.71, 20.64], [0.01, 0.16, 31.16], [-5.26, 8.65, 31.11], [-6.65, 6.71, 31.3], [-3.93, 10.54, 30.49], [2.38, 3.5, 29.68], [0.54, 0.89, 29.01], [3.68, 5.33, 28.69], [-6.14, 7.42, 28.7], [2.32, 3.42, 27.18], [-7.45, 5.55, 27.13], [-4.31, 10.01, 27.01], [-6.13, 7.43, 26.29], [0.22, 0.42, 25.56], [2.9, 4.24, 24.83], [1.55, 2.33, 24.7], [-3.73, 10.82, 24.67], [0.22, 0.46, 23.17], [-5.04, 8.92, 23.12], [-6.46, 7.01, 22.83], [-3.73, 10.82, 22.21], [2.63, 3.8, 21.39], [0.71, 1.26, 20.29], [3.95, 5.68, 20.75], [-5.9, 7.85, 20.68], [-3.0, 2.29, 31.16], [0.76, 4.39, 31.11], [-0.62, 2.46, 31.3], [2.09, 6.28, 30.49], [-0.63, 5.63, 29.68], [-2.47, 3.02, 29.01], [0.67, 7.46, 28.69], [-0.11, 3.16, 28.7], [-0.69, 5.55, 27.18], [-1.43, 1.29, 27.13], [1.72, 5.75, 27.01], [-0.11, 3.17, 26.29], [-2.79, 2.55, 25.56], [-0.11, 6.36, 24.84], [-1.47, 4.44, 24.7], [2.29, 6.57, 24.67], [-2.75, 2.6, 23.13], [0.95, 4.72, 23.09], [-0.34, 2.75, 22.78], [2.33, 6.57, 22.2], [-0.36, 5.97, 21.28], [-2.12, 3.39, 20.71], [0.98, 7.9, 20.74], [0.25, 3.56, 20.58]], "largest_force_eV_per_A": 0.022}, "run_times": ["structure search with the learned potential PET-MAD and D3 (126 atoms): 183 s on 16 vCPUs (AMD EPYC).", "r²SCAN+rVV10 relaxation of a slab in our DFT code, 3 runs (54 to 126 atoms): 52 to 437 s each on 16 vCPUs (Intel Xeon).", "r²SCAN+rVV10 single point of a slab in our DFT code, 3 runs (54 to 126 atoms): 97 to 585 s each on 16 vCPUs (Intel Xeon)."]}